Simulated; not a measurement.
{"property": "XPS core-level shifts at a defect", "host": "crystalline InGaZnO₄, with Ga and Zn ordered in rows", "formula": "InGaZnO4", "space_group": "P2/m", "defect": "an interstitial H next to an interstitial O", "symbol": "H_i–O_i(-1)", "charge": -1, "series": ["Core-level shifts of the host's atoms around an interstitial guest next to an interstitial O in crystalline InGaZnO₄, with Ga and Zn ordered in rows"], "method": "Every value is calculated by DFT, and not measured, in the plane-wave PAW program VASP 6.6.1. The cell has 168 sites, on a lattice from r²SCAN in our DFT code, with one mean-value k-point, a cutoff of 410 eV, a finer grid for the density than usual and the PAW files Ga_d_GW, H, In_d, O and Zn. The start is the lowest state of this charge in an earlier search of many sites, shapes and spins, in r²SCAN and HSE06. Its relaxation is in the meta-GGA r²SCAN, as a closed shell. That state's bonds, charges and core levels are used to choose at most three atoms, within 5.5 Å of the defect. On that structure, r²SCAN, the screened hybrid HSE06 and the GGA PBEsol give each one's binding energy as the difference of two total energies (ΔSCF), without and with a whole core hole. Its electron leaves the cell, the valence electrons relax, and the atoms and the other core electrons are held. The hole has no spin, and there is no spin–orbit coupling. Such an energy holds a constant of the PAW file, so only its shift is given, from a reference in the same supercell. Our own code aligns each cell with the perfect one by its far atoms' core levels, and takes out the potential of a charged defect's images, as Kumagai and Oba's point charges (Phys. Rev. B 89, 195205) in the crystal's calculated static permittivity. Bader charges are from critic2, with the smooth valence density summed in the whole density's basins, so they can differ from all-electron ones. The warm-ups start from neutral atoms' density, which in a charged cell draws a harmless warning from VASP's mixer (BRMIX).", "definitions": "A positive shift is to a higher binding energy. It's that between two peaks of one sample, with one Fermi level, in the limit of few defects. A defect that moves the Fermi level also moves all the peaks together, which isn't counted. A charged defect's own potential is counted, with no screening by free carriers or by a nearby defect of the other sign. The initial-state part is from the Kohn–Sham core level in the ground state, and the screening part is the rest, which is negative where the electrons screen the hole better than at the reference. The final state is the one that an SCF with a closed shell reached, and there are no satellites, widths or intensities. Few atoms lie beside a dilute defect, so a shift doesn't show that its peak could be seen. A small v is a vacancy.", "lab_check": "This method missed its lab check, whose mark was a mean miss of 25%. On 36 shifts of a host's atom with one or two known bonds changed, r²SCAN's mean miss was 0.63 eV, or 56% of the measured shifts' mean size (59% in HSE06 and 52% in PBEsol). Of the 34 that were measured at 0.3 eV or more, it gave 33 the right sign and 1 almost no shift, but it gave the smaller shift of Si–H in silicon the wrong sign. All are lines of O, C, Si, Ge or As, so no metal's line was checked, and none was measured at a lone defect in a bulk crystal. They are of the same bond at a surface, at an interface or in a film, where its strain, screening and charge differ. Our shift was too large in 13 of the 14 where our defect was charged (mostly O–H), and too small in 15 of the 22 where it was neutral. On 6 shifts between two forms of a guest, mostly in heavily doped or implanted samples, r²SCAN's mean miss was 2.55 eV (89%), with every sign right. Most of that miss is from two shifts in SiO₂ between forms of opposite charge, which it made about 2.5 times too large.", "known_error": "In our tests in r²SCAN, a cell about twice as large moved 35 shifts at 16 charged defects by a mean 0.02 eV (1.5% of their mean size) and at most 0.08, and 12 shifts at 6 neutral ones by a mean 0.04 eV (6%) and at most 0.15, at a deep defect in silicon. A cutoff of 600 eV with harder PAW files for the light elements moved 20 shifts by a mean 0.01 eV (0.7%). Like atoms' core levels in the perfect cells differ by up to 0.04 eV, and mostly by under 0.01, so a shift of under 0.1 eV means little. Searching 61 defects again, with three times the random moves, found a lower state at 7 of their 183 stable charges (4%).", "notes": ["H has no core level."], "lines": [{"line": "O 1s", "atom": "O1", "which": "an O that is bonded to H, and is part of the defect itself, on no site of O's own or sharing one", "neighbours_in_r²SCAN": "1 H at 0.96 Å, 1 Ga at 1.92 Å, 2 Zn at 1.93 to 1.94 Å and 3 O at 2.35 to 2.40 Å", "Bader_charge_in_r²SCAN_e": -1.26, "against": "the mean line of O's sites in the perfect crystal", "shift_eV": {"r²SCAN": 0.23, "HSE06": 0.19, "PBEsol": 0.22}, "agreement_between_methods": "The three methods agree on the sign. They span 0.04 eV, or 19% of their mean size.", "parts_in_r²SCAN_eV": {"initial_state": -0.7, "screening": 0.93}, "alignment_and_images_included_in_r²SCAN_eV": -0.22, "reference_sites_in_r²SCAN": [{"share": 0.25, "neighbours": "2 Ga at 1.88 to 2.15 Å and 2 Zn at 1.97 to 1.98 Å", "Bader_charge_e": -1.3, "shift_from_the_mean_eV": 0.07}, {"share": 0.25, "neighbours": "2 Ga at 1.89 to 1.90 Å and 2 Zn at 1.99 to 2.34 Å", "Bader_charge_e": -1.3, "shift_from_the_mean_eV": 0.27}, {"share": 0.25, "neighbours": "1 Zn at 1.98 Å and 3 In at 2.15 to 2.17 Å", "Bader_charge_e": -1.28, "shift_from_the_mean_eV": -0.24}, {"share": 0.25, "neighbours": "1 Ga at 1.94 Å and 3 In at 2.21 to 2.23 Å", "Bader_charge_e": -1.3, "shift_from_the_mean_eV": -0.1}]}, {"line": "Ga 2p", "atom": "Ga3", "which": "the Ga whose bonds the defect changes most, or one of several such, which is on or near a site of its own, 1.9 Å from the nearest part of the defect", "neighbours_in_r²SCAN": "6 O at 1.92 to 2.11 Å", "Bader_charge_in_r²SCAN_e": 1.97, "against": "the line of Ga in the perfect crystal", "shift_eV": {"r²SCAN": -0.67, "HSE06": -0.69, "PBEsol": -0.66}, "agreement_between_methods": "The three methods agree on the sign. They span 0.03 eV, or 4% of their mean size.", "parts_in_r²SCAN_eV": {"initial_state": -0.7, "screening": 0.03}, "alignment_and_images_included_in_r²SCAN_eV": -0.21, "reference_sites_in_r²SCAN": [{"neighbours": "5 O at 1.88 to 2.15 Å", "Bader_charge_e": 1.93}]}, {"line": "O 1s", "atom": "O9", "which": "of the O at and around the defect, the one with the largest initial-state shift, which is on or near a site of its own, 2.3 Å from the nearest part of the defect", "neighbours_in_r²SCAN": "2 Ga at 1.80 to 1.99 Å and 2 Zn at 2.13 to 2.20 Å", "Bader_charge_in_r²SCAN_e": -1.31, "against": "the line of O on the same kind of site in the perfect crystal", "shift_eV": {"r²SCAN": -1.26, "HSE06": -1.29, "PBEsol": -1.19}, "shift_from_the_mean_line_of_all_its_sites_eV": {"r²SCAN": -0.99, "HSE06": -1.02, "PBEsol": -0.93}, "agreement_between_methods": "The three methods agree on the sign. They span 0.10 eV, or 8% of their mean size.", "parts_in_r²SCAN_eV": {"initial_state": -1.27, "screening": 0.01}, "alignment_and_images_included_in_r²SCAN_eV": -0.21, "reference_sites_in_r²SCAN": [{"share": 0.25, "neighbours": "2 Ga at 1.88 to 2.15 Å and 2 Zn at 1.97 to 1.98 Å", "Bader_charge_e": -1.3, "shift_from_the_mean_eV": 0.07}, {"is_this_atom's": true, "share": 0.25, "neighbours": "2 Ga at 1.89 to 1.90 Å and 2 Zn at 1.99 to 2.34 Å", "Bader_charge_e": -1.3, "shift_from_the_mean_eV": 0.27}, {"share": 0.25, "neighbours": "1 Zn at 1.98 Å and 3 In at 2.15 to 2.17 Å", "Bader_charge_e": -1.28, "shift_from_the_mean_eV": -0.24}, {"share": 0.25, "neighbours": "1 Ga at 1.94 Å and 3 In at 2.21 to 2.23 Å", "Bader_charge_e": -1.3, "shift_from_the_mean_eV": -0.1}]}], "structure_in_r²SCAN": {"shape": "One O lies between the sites, with 1 H at 0.96 Å, 1 Ga at 1.92 Å, 2 Zn at 1.93 to 1.94 Å and 3 O at 2.35 to 2.40 Å. One H lies between the sites, with 1 O at 0.96 Å. Those two atoms are 0.96 Å apart.", "largest_force_eV_per_Å": 0.04, "triplet_above_the_closed_shell_at_this_structure_and_k_point_eV": 2.34, "nearest_and_most_shifted_atoms": {"columns": "atom, x, y and z (Å from the defect's middle), Bader charge (e), and initial-state shift (eV; Ga 2p, In 3d, O 1s and Zn 2p) from its own site in the perfect crystal, or for one of the defect's own atoms from its reference", "rows": ["O1 0.016 0.007 -0.479 -1.26 -0.70", "H2 -0.016 -0.007 0.480 +0.62 –", "Ga3 1.645 0.953 -0.831 +1.97 -0.70", "Zn4 0.062 -1.892 -0.821 +1.36 -0.57", "Zn5 -1.612 1.001 -0.820 +1.36 -0.57", "O6 -1.586 1.007 1.287 -1.28 -0.36", "O7 0.079 -1.871 1.303 -1.28 -0.33", "O8 1.746 1.011 1.187 -1.30 -0.36", "O9 0.167 2.258 -1.120 -1.31 -1.27", "O10 2.039 -0.988 -1.132 -1.30 -1.22", "O11 -1.935 -1.126 -1.300 -1.31 -1.01", "In12 -1.593 -0.913 2.346 +1.92 -0.08", "In13 0.075 1.980 2.294 +1.92 -0.13", "In14 1.737 -0.907 2.317 +1.92 -0.11", "O15 0.079 0.058 3.428 -1.31 -0.17", "O16 1.721 0.997 -2.940 -1.31 -0.47", "O17 0.093 4.018 -3.039 -1.32 -0.71", "O18 3.504 -1.915 -3.134 -1.31 -0.82", "O19 -3.291 -1.888 -3.468 -1.31 -0.87"]}, "primitive_cell_Å": ["6.6346 0.0248 0.0275", "-1.6479 2.8543 0.0000", "1.6985 0.9806 8.6074"], "supercell_matrix": [[-2, -3, 1], [0, 3, -1], [-1, -3, -1]], "nearest_image_Å": 13.2}, "run_times": ["r²SCAN relaxation in VASP, with core levels and a triplet's single point (170 atoms): 1,934 s on 16 vCPUs (Intel Xeon).", "r²SCAN relaxation of the perfect cell in VASP, with core levels (168 atoms): 1,183 s on 16 vCPUs (AMD EPYC).", "r²SCAN single point in VASP, and its Bader charges in critic2, 2 runs (168 to 170 atoms): 760 to 1,390 s each on 16 vCPUs (AMD EPYC, Intel Xeon).", "r²SCAN single points without a core hole and with each, in VASP, from a semilocal warm-up, 3 runs (168 to 170 atoms): 829 to 4,231 s each on 16 vCPUs (AMD EPYC, Intel Xeon).", "HSE06 single point without a core hole, in VASP, from a semilocal warm-up, 2 runs (168 to 170 atoms): 3,191 to 3,777 s each on 16 vCPUs (AMD EPYC).", "HSE06 single point with a core hole, in VASP, from a semilocal warm-up, 8 runs (168 to 170 atoms): 2,172 to 3,997 s each on 16 vCPUs (AMD EPYC, Intel Xeon).", "PBEsol single points without a core hole and with each, in VASP, from a semilocal warm-up, 3 runs (168 to 170 atoms): 487 to 3,202 s each on 16 vCPUs (AMD EPYC).", "PBEsol single point without a core hole, in VASP, from a semilocal warm-up (168 atoms): 293 s on 16 vCPUs (AMD EPYC)."]}